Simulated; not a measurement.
{"formula": "Mn3(AsO4)2", "space_group": "P2_1/c", "property": "electric field gradients and quadrupole couplings", "method": {"name": "r²SCAN+U (U = 1.7 eV on Mn)", "program": "dft", "known_error": "In our tests on 74 crystals, none a known magnet or with a U, 83 quadrupole couplings lay typically 10% from the measured ones, but small ones can be far off, and in four salts with nearly degenerate d orbitals Fe's Mössbauer splittings were mostly 1.6 to 3 times too large."}, "notes": ["The gradients are for atoms at rest. Vzz is the tensor's principal value of largest size. A coupling is the size of eQVzz/h, for the isotope's tabulated quadrupole moment Q (Stone, IAEA, INDC(NDS)-0833, 2021). A site's number counts its element's sites in the structure's order.", "The gradients are those of the magnetic state, whose order, uneven filling of the orbitals or slight distortion can give a site a gradient or an asymmetry that the structure's symmetry forbids. Where it makes a site's atoms differ, the largest is given. An NQR line leaves out the hyperfine field of that order, which would split it.", "The remaining notes are on the crystal's structure and ground state.", "In our tests on oxides of divalent Mn or Ni, the gap in r²SCAN with a U was mostly too narrow, by up to 1.8 eV.", "r²SCAN+U can choose the wrong magnetic order, or give one to a crystal that really has none."], "caution": "Some of these results are doubtful; see the notes after them.", "values": {"sites": {"Mn1": {"Vzz_1e21_V_per_m2": 6.22, "asymmetry": 0.39, "isotope": "55Mn", "quadrupole_coupling_size_MHz": 49.7, "highest_NQR_line_MHz": 14.5}, "Mn2": {"Vzz_1e21_V_per_m2": -3.32, "asymmetry": 0.35, "isotope": "55Mn", "quadrupole_coupling_size_MHz": 26.5, "highest_NQR_line_MHz": 7.77}, "As": {"Vzz_1e21_V_per_m2": -1.79, "asymmetry": 0.94, "Vzz_axis": "at 21° to its shortest bond (to O)", "isotope": "75As", "quadrupole_coupling_size_MHz": 13.5, "highest_NQR_line_MHz": 7.65}, "O1": {"Vzz_1e21_V_per_m2": 13.0, "asymmetry": 0.33, "isotope": "17O", "quadrupole_coupling_size_MHz": 8.03, "highest_NQR_line_MHz": 2.36}, "O2": {"Vzz_1e21_V_per_m2": 12.6, "asymmetry": 0.41, "isotope": "17O", "quadrupole_coupling_size_MHz": 7.79, "highest_NQR_line_MHz": 2.27}, "O3": {"Vzz_1e21_V_per_m2": 12.5, "asymmetry": 0.44, "isotope": "17O", "quadrupole_coupling_size_MHz": 7.75, "highest_NQR_line_MHz": 2.24}, "O4": {"Vzz_1e21_V_per_m2": 12.1, "asymmetry": 0.42, "isotope": "17O", "quadrupole_coupling_size_MHz": 7.5, "highest_NQR_line_MHz": 2.18}}}, "structure": {"cell": {"a": 5.458, "b": 6.85, "c": 10.127, "beta": 115.96}, "sites": [["Mn", "2a", 0, 0, 0], ["Mn", "4e", 0.2745, 0.1477, 0.3773], ["As", "4e", 0.3476, 0.6582, 0.3052], ["O", "4e", 0.1174, 0.6997, 0.1302], ["O", "4e", 0.232, 0.0322, 0.8688], ["O", "4e", 0.3383, 0.1188, 0.1862], ["O", "4e", 0.3782, 0.6528, 0.9187]], "relaxed_in": "r²SCAN+U (U = 1.7 eV on Mn)", "starting_structure": "a measured one from the Crystallography Open Database"}, "ground_state": {"method": "r²SCAN+U", "program": "dft", "energy_above_hull_meV_per_atom": 0, "magnetic_order": "ferrimagnetic", "kind_of_order_is_decided_in_this_method": false}, "notes_on_the_results": {"notes": ["By Löwdin's projections, As's p orbital along the axis of Vzz holds 0.67 electrons, and the two across it 0.68 each on average. These counts move charge from anions to cations, so they compare only between sites with like neighbours, and to about 0.03 electron. In our tests an imbalance of under 0.2 electron followed the gradient poorly.", "Where the asymmetry is near 1, Vzz's sign and axis say little.", "The remaining notes are on the crystal's structure and ground state.", "The magnetic order is undecided, since the lowest states are too close to rank with confidence.", "The gap depends on the order: in r²SCAN+U and on the same k-points, another state, with opposed spins and no net moment, has a gap that is 0.21 eV wider."]}, "run_times": {"this_property": ["r²SCAN+U single point with electric field gradients (26 atoms, 120 k-points, spin-polarised): 53 s on 16 vCPUs (AMD EPYC).", "r²SCAN+U single point (26 atoms, 120 k-points, spin-polarised): 61 s on 16 vCPUs (AMD EPYC).", "Together these used 30 vCPU-minutes."]}}